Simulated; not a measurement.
{"formula": "YAg2", "space_group": "I4/mmm", "property": "relaxed structure and ground state", "method": {"name": "B3LYP", "program": "dft", "in_general": "The crystal is relaxed with density functional theory in a plane-wave PAW code, using B3LYP, a hybrid functional that was fitted to molecules, with a fifth of exact exchange, with spin. DFT starts from a learned potential's guess (PET-MAD or PET-OMat) where that lies near the starting structure, and from the starting structure too where the guess goes far. A few collinear magnetic orders are tried wherever a moment survives, and the relaxation keeps the starting symmetry unless such an order lowers it. All this is at 0 K, for perfectly ordered crystals, without zero-point energy, spin–orbit coupling, a Hubbard U or long-range dispersion forces. Here r²SCAN relaxes each crystal first and searches its magnetic orders. B3LYP then relaxes it again on a coarser k-mesh, and its energy is corrected to the usual mesh by the change that r²SCAN shows between the two. In HSE06, where we tested it, that leaves an error of about 2 meV per atom in an insulator, and up to 20 in a metal. Where both functionals give a crystal no moments and a gap of over 0.15 eV, and r²SCAN shows that the coarser mesh displaces its structure, that is corrected in the same way."}, "notes": ["B3LYP began from r²SCAN's result, and ran on a coarser k-mesh. Its energy is corrected to the usual mesh by the change that r²SCAN shows between the two, which in a metal leaves it uncertain by 5 to 20 meV per atom."], "structure": {"cell": {"a": 3.813, "c": 9.274}, "sites": [["Y", "2a", 0, 0, 0], ["Ag", "4e", 0, 0, 0.3322]], "relaxed_in": "B3LYP", "starting_structure": "a calculated one from the Materials Project", "before_relaxation": {"space_group": "I4/mmm", "cell": {"a": 3.72, "c": 9.217}, "sites": [["Y", "2a", 0, 0, 0], ["Ag", "4e", 0, 0, 0.3293]]}}, "values": {"volume_Å3_per_atom": 22.48, "density_g_per_cm3": 7.5, "formation_energy_eV_per_atom": -0.4, "band_gap_eV": 0.0, "magnetic_order": "none"}, "notes_on_the_results": {"notes": ["Relaxed YAg₂: space group I4/mmm, 3 atoms in the primitive cell, 22.48 Å³ per atom, 7.50 g/cm³", "Neighbours: Y has 10 Ag (2 at 3.08 and 8 at 3.11 Å). Ag has 5 Y (1 at 3.08 and 4 at 3.11 Å) and 5 Ag (4 at 3.10 and 1 at 3.11 Å). The shortest Y–Y distance is 3.81 Å.", "Formation energy: −0.400 eV per atom, from hcp Y (space group P6_3/mmc, antiferromagnetic in the lowest state that our search found in B3LYP, unlike the real metal) and fcc Ag (space group Fm-3m).", "Magnetism: no moments. No lower state with moments came from a search in r²SCAN.", "r²SCAN had relaxed the crystal to 21.23 Å³ per atom.", "Band gap (B3LYP): none, so it is a metal."]}, "run_times": {"this_calculation": ["r²SCAN single point, 6 runs (3 atoms): from 3 s (147 k-points, spin-polarised) to 8 s (512 k-points, spin-polarised, light settings) on 4 vCPUs, summing to 27 s.", "r²SCAN relaxation, 2 runs (3 atoms, 5 steps): 6 s (576 k-points) and 22 s (3,888 k-points) on 4 vCPUs (Intel Xeon 6975P-C).", "B3LYP relaxation (3 atoms, 432 k-points, 6 steps): 12 min on 16 vCPUs (Intel Xeon).", "Together these used 3.1 vCPU-hours."]}}